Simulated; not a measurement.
{"formula": "Gd2ZnTiO6", "space_group": "P2_1/c", "property": "infrared spectrum", "method": {"name": "r²SCAN, from the harmonic vibrations at Γ and the Born charges, with those charges from Berry phases, and with the electronic permittivity in HSE06", "program": "dft", "known_error": "In our tests of r²SCAN on 200 measured infrared and Raman lines of 41 crystals, half of the frequencies were within 1.6% and nine in ten within 7%, soft ones worst, but no intensity was compared with a measurement; none of those tests was on a magnet."}, "notes": ["In our tests HSE06's electronic permittivity was 5% below the measured one in MnO, and 7 to 25% below PBEsol+U's in four oxides.", "By symmetry, the optical modes are 12Ag + 12Bg, seen in Raman spectra alone; and 17Au + 16Bu, seen in infrared spectra alone.", "Only a few kinds of bond are examined in naming a mode's motion, so it may also stretch others.", "The lines are at their harmonic, transverse frequencies. Stability away from Γ wasn't calculated. Intensities are areas, averaged over directions and for a mole of the formula as it's written. A relative one has the largest as 100, and is null where symmetry forbids the line. Brackets give the direction of the field that is absorbed. Only the main shares of the kinetic energy are given.", "The remaining notes are on the crystal's structure and ground state.", "In a wide-gap oxide of Ti, V, Nb, Ta, Mo or W, the gap in r²SCAN is typically 0 to 15% below the measured edge of absorption, by our tests.", "r²SCAN can choose the wrong magnetic order, or give one to a crystal that really has none."], "structure": {"cell": {"a": 5.356, "b": 5.66, "c": 9.328, "beta": 124.57}, "sites": [["Gd", "4e", 0.2311, 0.0666, 0.7484], ["Zn", "2a", 0, 0, 0], ["Ti", "2d", 0.5, 0, 0.5], ["O", "4e", 0.1508, 0.1862, 0.4472], ["O", "4e", 0.2581, 0.7074, 0.4414], ["O", "4e", 0.3662, 0.0382, 0.2576]], "relaxed_in": "r²SCAN", "starting_structure": "a calculated one from the Materials Project"}, "values": {"infrared_active_lines": 33, "strongest_line_cm-1": 191, "its_intensity_km_per_mol": 1639, "total_intensity_km_per_mol": 11301, "highest_polar_longitudinal_frequency_cm-1": 691, "lines": [{"frequency_cm-1": 79, "symmetry": "Au (∥ b)", "relative_intensity": 0, "raman_active": false, "kinetic_energy": "Gd 81%"}, {"frequency_cm-1": 91, "symmetry": "Au (∥ b)", "relative_intensity": 0, "raman_active": false, "kinetic_energy": "Gd 82%"}, {"frequency_cm-1": 100, "symmetry": "Bu (⊥ b)", "relative_intensity": 2, "raman_active": false, "kinetic_energy": "Gd 79%"}, {"frequency_cm-1": 106, "symmetry": "Bg", "relative_intensity": null, "raman_active": true, "kinetic_energy": "Gd 96%"}, {"frequency_cm-1": 109, "symmetry": "Ag", "relative_intensity": null, "raman_active": true, "kinetic_energy": "Gd 97%"}, {"frequency_cm-1": 124, "symmetry": "Ag", "relative_intensity": null, "raman_active": true, "kinetic_energy": "Gd 96%"}, {"frequency_cm-1": 132, "symmetry": "Bu (⊥ b)", "relative_intensity": 0, "raman_active": false, "kinetic_energy": "Zn 76%"}, {"frequency_cm-1": 133, "symmetry": "Ag", "relative_intensity": null, "raman_active": true, "kinetic_energy": "Gd 88%"}, {"frequency_cm-1": 141, "symmetry": "Au (∥ b)", "relative_intensity": 3, "raman_active": false, "kinetic_energy": "Zn 76%"}, {"frequency_cm-1": 145, "symmetry": "Bg", "relative_intensity": null, "raman_active": true, "kinetic_energy": "Gd 89%"}, {"frequency_cm-1": 153, "symmetry": "Au (∥ b)", "relative_intensity": 0, "raman_active": false, "kinetic_energy": "Zn 77%"}, {"frequency_cm-1": 155, "symmetry": "Bu (⊥ b)", "relative_intensity": 38, "raman_active": false, "kinetic_energy": "O 54%, Gd 25%"}, {"frequency_cm-1": 159, "symmetry": "Bg", "relative_intensity": null, "raman_active": true, "kinetic_energy": "Gd 96%"}, {"frequency_cm-1": 161, "symmetry": "Bu (⊥ b)", "relative_intensity": 5, "raman_active": false, "kinetic_energy": "Zn 55%, Gd 30%"}, {"frequency_cm-1": 176, "symmetry": "Au (∥ b)", "relative_intensity": 2, "raman_active": false, "kinetic_energy": "Zn 65%, Ti 17%"}, {"frequency_cm-1": 191, "symmetry": "Bu (⊥ b)", "relative_intensity": 100, "raman_active": false, "kinetic_energy": "O 58%, Zn 34%"}, {"frequency_cm-1": 199, "symmetry": "Au (∥ b)", "relative_intensity": 32, "raman_active": false, "kinetic_energy": "O 76%"}, {"frequency_cm-1": 209, "symmetry": "Bu (⊥ b)", "relative_intensity": 46, "raman_active": false, "kinetic_energy": "Zn 62%, O 31%"}, {"frequency_cm-1": 216, "symmetry": "Au (∥ b)", "relative_intensity": 74, "raman_active": false, "kinetic_energy": "O 67%"}, {"frequency_cm-1": 237, "symmetry": "Bg", "relative_intensity": null, "raman_active": true, "kinetic_energy": "O 91%"}, {"frequency_cm-1": 245, "symmetry": "Ag", "relative_intensity": null, "raman_active": true, "kinetic_energy": "O 87%"}, {"frequency_cm-1": 257, "symmetry": "Bu (⊥ b)", "relative_intensity": 4, "raman_active": false, "kinetic_energy": "O 39%, Ti 38%"}, {"frequency_cm-1": 259, "symmetry": "Au (∥ b)", "relative_intensity": 13, "raman_active": false, "kinetic_energy": "O 40%, Ti 35%, Zn 21%"}, {"frequency_cm-1": 280, "symmetry": "Bg", "relative_intensity": null, "raman_active": true, "kinetic_energy": "O 98%"}, {"frequency_cm-1": 295, "symmetry": "Ag", "relative_intensity": null, "raman_active": true, "kinetic_energy": "O 96%"}, {"frequency_cm-1": 299, "symmetry": "Au (∥ b)", "relative_intensity": 1, "raman_active": false, "kinetic_energy": "O 67%, Ti 24%"}, {"frequency_cm-1": 307, "symmetry": "Bg", "relative_intensity": null, "raman_active": true, "kinetic_energy": "O 96%"}, {"frequency_cm-1": 317, "symmetry": "Bu (⊥ b)", "relative_intensity": 23, "raman_active": false, "kinetic_energy": "O 85%"}, {"frequency_cm-1": 324, "symmetry": "Au (∥ b)", "relative_intensity": 17, "raman_active": false, "kinetic_energy": "O 71%, Ti 22%"}, {"frequency_cm-1": 330, "symmetry": "Bu (⊥ b)", "relative_intensity": 18, "raman_active": false, "kinetic_energy": "O 51%, Ti 41%"}, {"frequency_cm-1": 340, "symmetry": "Ag", "relative_intensity": null, "raman_active": true, "kinetic_energy": "O 99%"}, {"frequency_cm-1": 344, "symmetry": "Bu (⊥ b)", "relative_intensity": 66, "raman_active": false, "kinetic_energy": "O 63%, Ti 31%", "motion": "stretches Ti–O"}, {"frequency_cm-1": 354, "symmetry": "Au (∥ b)", "relative_intensity": 42, "raman_active": false, "kinetic_energy": "Ti 55%, O 41%"}, {"frequency_cm-1": 361, "symmetry": "Au (∥ b)", "relative_intensity": 8, "raman_active": false, "kinetic_energy": "O 64%, Ti 27%"}, {"frequency_cm-1": 377, "symmetry": "Bu (⊥ b)", "relative_intensity": 47, "raman_active": false, "kinetic_energy": "Ti 62%, O 26%"}, {"frequency_cm-1": 389, "symmetry": "Bu (⊥ b)", "relative_intensity": 51, "raman_active": false, "kinetic_energy": "O 64%, Ti 32%"}, {"frequency_cm-1": 392, "symmetry": "Bg", "relative_intensity": null, "raman_active": true, "kinetic_energy": "O 99%"}, {"frequency_cm-1": 399, "symmetry": "Ag", "relative_intensity": null, "raman_active": true, "kinetic_energy": "O 99%"}, {"frequency_cm-1": 410, "symmetry": "Ag", "relative_intensity": null, "raman_active": true, "kinetic_energy": "O 99%", "motion": "stretches Zn–O and Ti–O"}, {"frequency_cm-1": 423, "symmetry": "Au (∥ b)", "relative_intensity": 34, "raman_active": false, "kinetic_energy": "O 66%, Ti 29%"}, {"frequency_cm-1": 431, "symmetry": "Bg", "relative_intensity": null, "raman_active": true, "kinetic_energy": "O 100%", "motion": "stretches Zn–O and Ti–O"}, {"frequency_cm-1": 440, "symmetry": "Ag", "relative_intensity": null, "raman_active": true, "kinetic_energy": "O 100%", "motion": "stretches Zn–O and Ti–O"}, {"frequency_cm-1": 456, "symmetry": "Au (∥ b)", "relative_intensity": 2, "raman_active": false, "kinetic_energy": "O 98%", "motion": "stretches Zn–O and Ti–O"}, {"frequency_cm-1": 469, "symmetry": "Ag", "relative_intensity": null, "raman_active": true, "kinetic_energy": "O 100%"}, {"frequency_cm-1": 478, "symmetry": "Bg", "relative_intensity": null, "raman_active": true, "kinetic_energy": "O 99%"}, {"frequency_cm-1": 479, "symmetry": "Bu (⊥ b)", "relative_intensity": 6, "raman_active": false, "kinetic_energy": "O 89%", "motion": "stretches Ti–O"}, {"frequency_cm-1": 483, "symmetry": "Ag", "relative_intensity": null, "raman_active": true, "kinetic_energy": "O 100%"}, {"frequency_cm-1": 498, "symmetry": "Bu (⊥ b)", "relative_intensity": 0, "raman_active": false, "kinetic_energy": "O 99%"}, {"frequency_cm-1": 505, "symmetry": "Au (∥ b)", "relative_intensity": 6, "raman_active": false, "kinetic_energy": "O 96%", "motion": "stretches Ti–O"}, {"frequency_cm-1": 515, "symmetry": "Au (∥ b)", "relative_intensity": 4, "raman_active": false, "kinetic_energy": "O 95%", "motion": "stretches Ti–O and Zn–O"}, {"frequency_cm-1": 517, "symmetry": "Bu (⊥ b)", "relative_intensity": 26, "raman_active": false, "kinetic_energy": "O 96%", "motion": "stretches Ti–O and Zn–O"}, {"frequency_cm-1": 539, "symmetry": "Bg", "relative_intensity": null, "raman_active": true, "kinetic_energy": "O 100%"}, {"frequency_cm-1": 539, "symmetry": "Bu (⊥ b)", "relative_intensity": 17, "raman_active": false, "kinetic_energy": "O 93%"}, {"frequency_cm-1": 571, "symmetry": "Au (∥ b)", "relative_intensity": 1, "raman_active": false, "kinetic_energy": "O 73%, Ti 25%", "motion": "stretches Ti–O"}, {"frequency_cm-1": 608, "symmetry": "Bg", "relative_intensity": null, "raman_active": true, "kinetic_energy": "O 98%", "motion": "stretches Zn–O and Ti–O"}, {"frequency_cm-1": 674, "symmetry": "Bg", "relative_intensity": null, "raman_active": true, "kinetic_energy": "O 99%", "motion": "stretches Ti–O and Zn–O"}, {"frequency_cm-1": 689, "symmetry": "Ag", "relative_intensity": null, "raman_active": true, "kinetic_energy": "O 100%", "motion": "stretches Ti–O and Zn–O"}]}, "ground_state": {"method": "r²SCAN", "program": "dft", "energy_above_hull_meV_per_atom": 18, "magnetic_order": "antiferromagnetic"}, "notes_on_the_results": {"notes": ["The Born charges, as means over directions and each element's atoms, are 4.00 for Gd, 2.69 for Zn, 5.50 for Ti and −2.70 for O. A line's dipole needn't follow from the mean Born charges, since their principal values run from −3.85 to −1.85 for O."]}, "run_times": {"this_property": ["r²SCAN finite-difference Γ-point phonons with their ground state (20 atoms, 36 k-points, spin-polarised): 17 min on 16 vCPUs (Intel Xeon).", "r²SCAN single point with Berry-phase polarisation, 31 runs (20 atoms, 60 k-points, spin-polarised): 11 to 36 s each on 16 vCPUs, summing to 12 min.", "HSE06 single point (20 atoms, 12 k-points, spin-polarised): 18 s on 16 vCPUs (AMD EPYC).", "HSE06 DFPT permittivity and Born charges with their ground state (20 atoms, 12 k-points, further k-points of its own for the field's response, spin-polarised): 10 min on 16 vCPUs (Intel Xeon).", "Together these used 11 vCPU-hours."]}}